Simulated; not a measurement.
{"formula": "NbVMoO6", "space_group": "C2/c", "property": "effective masses", "method": {"name": "r²SCAN+U without spin–orbit coupling or phonons, as the bare bands' conductivity masses, averaged over each edge's carriers at 300 K", "program": "The DFT code and BoltzTraP2 26.3.1", "known_error": "We have no test on magnets, whose masses depend strongly on the functional and the U."}, "notes": ["A carrier's mass is the harmonic mean over directions.", "The distance to the next band is the least at one k-point, among the states within 0.1 eV of the edge.", "A density-of-states mass is that of one band with both spins which would hold as many carriers.", "The moments are held in their order, which a real crystal may have lost at 300 K. Another order, even of nearly the same energy, can halve or double a heavy mass.", "These masses can depend strongly on the U, and with the same U two codes differed by a quarter in one of our tests. Real carriers in such a crystal may hop as small polarons, which are left out.", "Coordinates of k are in the reciprocal axes of the conventional cell.", "The remaining notes are on the crystal's structure and ground state.", "The gap in r²SCAN+U may be too narrow, but a U on Mo or W can also open a gap in a crystal that is really a metal.", "r²SCAN+U can choose the wrong magnetic order, or give one to a crystal that really has none.", "With a U, an order of the d orbitals can distort a crystal far more than it really does."], "caution": "Some of these results are doubtful; see the notes after them.", "structure": {"cell": {"a": 5.078, "b": 8.718, "c": 8.995, "beta": 91.25}, "sites": [["Nb", "4e", 0, 0.3391, 0.25], ["V", "4e", 0, 0.6665, 0.25], ["Mo", "4a", 0, 0, 0], ["O", "8f", 0.1622, 0.4963, 0.1296], ["O", "8f", 0.1638, 0.1646, 0.1331], ["O", "8f", 0.1647, 0.1667, 0.6292]], "relaxed_in": "r²SCAN+U (U = 1 eV on V and 2.7 eV on Mo)", "starting_structure": "a calculated one from the Alexandria database"}, "values": {"electron_mass_mₑ": 1.1, "electron_masses_by_direction_mₑ": {"at 10° from [101]": 0.57, "at 21° from [10−1]": 1.6, "along b": 3.0}, "electron_density_of_states_mass_mₑ": 0.88, "effective_density_of_conduction_states_at_300_K_per_cm3": 2.1e+19, "conduction_bottom_at": "Γ", "distance_to_the_next_conduction_band_of_its_spin_eV": 0.51, "distance_to_the_conduction_bottom_of_the_other_spin_eV": 1.05, "hole_mass_mₑ": 3.0, "hole_masses_by_direction_mₑ": {"at 5° from [10−1]": 2.1, "at 25° from the normal to the bc plane": 3.2, "along b": 4.4}, "hole_density_of_states_mass_mₑ": 3.3, "effective_density_of_valence_states_at_300_K_per_cm3": 1.5e+20, "valence_top_at": "near k = (0.33, 0, 0.47)", "distance_to_the_next_valence_band_of_its_spin_eV": 0.06, "distance_to_the_valence_top_of_the_other_spin_eV": 2.04}, "ground_state": {"method": "r²SCAN+U", "program": "dft", "energy_above_hull_meV_per_atom": 69, "magnetic_order": "ferromagnetic"}, "notes_on_the_results": {"notes": ["HSE06 puts the valence top at zone-boundary point k = (0, 1, 0), so the holes' masses may differ from these.", "The gap of these bands, 0.21 eV, is well under HSE06's, 0.82, but HSE06 can overstate the gaps of such compounds, so either may be the nearer.", "The real crystal may be a metal, without these band edges.", "The remaining notes are on the crystal's structure and ground state.", "The crystal's relaxation began in space group P-31c with 18 atoms in the primitive cell, and didn't keep that symmetry.", "The gap depends on the magnetic order: on the k-points of the final runs in r²SCAN+U, an order with opposed spins at +2.1 meV per V or Mo atom has a gap about 0.6 eV wider than the given order's."]}, "run_times": {"this_property": ["r²SCAN+U single point with band energies, 6 runs (18 atoms, 180 k-points, spin-polarised): from 16 s (bands at 1 k-point) to 67 s (bands at 320 k-points) on 16 vCPUs (AMD EPYC), summing to 3.9 min.", "BoltzTraP2, band interpolation and Boltzmann transport (18 atoms, 6 bands, 583 irreducible k-points): 11 s on 4 vCPUs (AMD EPYC).", "Together these used 63 vCPU-minutes."]}}